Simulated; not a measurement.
{"formula": "LaPdGa2", "space_group": "R-3m", "property": "optical response and colour of a metal", "method": {"name": "r²SCAN", "program": "dft", "known_error": "In our tests on 21 metals, its reflectance near 633 nm missed the measured one by 4 percentage points in the median, but by 19 to 28 in copper, TiN and AuAl₂, and in an earlier test by 38 in VN."}, "notes": ["The spectrum is that of independent particles, without local fields or spin–orbit coupling. The free electrons' damping isn't calculated, but taken as 0.1 eV. The transitions between bands are smeared by 0.1 eV, and their lifetimes, which would smooth peaks and dips, are left out.", "A reflectance is a flat surface's at normal incidence, and the colour is that of its mirror reflection in daylight. They and ε are means over polarisations. The film is free-standing and has that mean ε, and the sunlight is AM1.5G. The sphere is far smaller than the wavelength, and a value for a range is a mean over photon energy. The dip is the lowest clear local minimum from 390 to 750 nm, and its place is only rough.", "r²SCAN misplaces the f levels of La, so the transitions from or to them are unreliable.", "The lowest plasmon is taken as the first energy at which ε₁ rises through zero with an ε₂ under 2, or under 5 if that zero is sharp. The strongest peak of energy loss can lie far higher. Over 8 eV ε₁ often grazes zero, so the plasmon can be many eV wide, and another zero could have counted. Its energy hasn't been tested against measurement."], "caution": "The crystal's structure or ground state is in some doubt; see the notes after the results.", "structure": {"cell": {"a": 4.281, "c": 16.211}, "sites": [["La", "3a", 0, 0, 0], ["Pd", "3b", 0, 0, 0.5], ["Ga", "6c", 0, 0, 0.2108]], "relaxed_in": "r²SCAN", "starting_structure": "a calculated one from the Alexandria database"}, "values": {"unscreened_plasma_energy_of_free_electrons_eV": 4.37, "least_unscreened_plasma_energy_over_polarisations_eV": 2.57, "polarisation_of_plasmon_and_onset": "across c", "lowest_plasmon_eV": 12.97, "interband_onset_eV": null, "reflectance_percent": {"450 nm": 48, "550 nm": 42, "633 nm": 53, "650 nm": 55}, "permittivity_at_633_nm": {"ε1": -3.9, "ε2": 8.5}, "dip_in_reflectance": {"wavelength_nm": 550, "reflectance_percent": 42}, "interband_ε2": {"0.5 eV": 81, "0.75 eV": 54, "1 eV": 33, "1.25 eV": 19, "1.5 eV": 14, "2 eV": 8.1, "3 eV": 9.1, "5 eV": 9.5}, "plasmonic_quality_−ε1/ε2_at_633_nm": 0.46, "colour_CIELAB": {"L*": 73, "a*": 6, "b*": -2, "C*": 7}, "sunlight_absorbed_by_an_opaque_piece_percent": 40, "daylight_through_a_10_nm_film_percent": 40, "width_of_hyperbolic_range_eV": 0.0, "absorption_of_a_small_sphere_in_water_um2_per_um3": {"400 to 700 nm": 23, "700 to 1350 nm": 6.6}, "mean_interband_ε2_from_800_to_2500_nm": 37}, "ground_state": {"method": "r²SCAN", "program": "dft", "energy_above_hull_meV_per_atom": 59, "magnetic_order": "none"}, "notes_on_the_results": {"notes": ["The free electrons' plasma energy is 4.37 eV (5.0 across c and 2.6 along c). The plasmon is given for light polarised across c, where the crystal conducts best. That polarisation's ε₁ first rises through zero at 3.54 eV, but with an ε₂ of 5.1 that is too damped to count as a plasmon. The lowest zero that is sharp, or has little loss, is the plasmon at 12.97 eV.", "Up to 8 eV, the mean ε₂ of the transitions between bands has local peaks of 12 at 2.5 eV and 9.7 at 4.9 eV. For light polarised across c, the ε₂ of the transitions between bands is already over 1 at 0.3 eV, the lowest energy that is looked at, so no onset is given. A clear window, in which it stays under 1 just above the plasmon, is looked for only where the plasmon lies under 5 eV.", "At 633 nm, by axis, ε is −7.6 + 8.8i across c and 3.6 + 7.9i along c. Depending on the polarisation, it reflects 63% across c and 32% along c, a contrast of 31 points.", "Between 0.5 and 5 eV, a small sphere of it in water absorbs with its most prominent peak at 3.36 eV, where its cross-section for each volume is 51 μm² per μm³ and ε is −1.5 + 5.5i for the polarisation that absorbs most. The sphere's plasmon needs ε₁ near −3.5 and a small ε₂.", "From 1.77 eV to 3.21 eV, ε₁ is negative for one polarisation and positive for another, and that is the widest of several such stretches. But to count as hyperbolic it has to be larger in size than ε₂ in both, and no such range is 0.05 eV wide. Within that stretch it comes nearest at 2.06 eV, where ε is −4.9 + 8.1i across c and 5.3 + 8.9i along c.", "The remaining notes are on the crystal's structure and ground state.", "Another structure of this formula, one built by analogy with a form of LaNiGa₂, in space group Cmmm, lies 28 meV per atom below the crystal."]}, "run_times": {"this_property": ["r²SCAN single point with independent-particle optics (4 atoms, 700 k-points, 175-point k-mesh for the optics, 71 bands, k·p interpolation between the k-points): 65 s on 4 vCPUs (Intel Xeon)."]}}